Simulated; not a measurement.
{"formula": "Ce3FeInS7", "space_group": "P6_3", "property": "effective masses", "method": {"name": "r²SCAN without spin–orbit coupling or phonons, as the bare bands' conductivity masses, averaged over each edge's carriers at 300 K", "program": "The DFT code and BoltzTraP2 26.3.1"}, "notes": ["A carrier's mass is the harmonic mean over directions.", "The distance to the next band is the least at one k-point, among the states within 0.1 eV of the edge.", "The masses are averaged over magnetic domains.", "A density-of-states mass is that of one band with both spins which would hold as many carriers.", "Spin–orbit coupling on its heavy atoms can change the masses markedly.", "The moments are held in their order, which a real crystal may have lost at 300 K. Another order, even of nearly the same energy, can halve or double a heavy mass.", "Values are capped at 50 mₑ. A heavier mass is only rough, and the interpolation's noise can make it far too light.", "The remaining notes are on the crystal's structure and ground state.", "r²SCAN leaves the 4f electron of trivalent Ce at the Fermi level, which can make an insulator a metal. A partly filled 4f shell has several states in r²SCAN, and a calculation can end in one that is up to 0.1 eV per atom above the lowest.", "Beside the open 4f shell of trivalent Ce, Eu or Yb, the gap in r²SCAN usually opens at the 4f levels, and was 4 to 8 times too narrow in our tests on five oxides.", "r²SCAN can choose the wrong magnetic order, or give one to a crystal that really has none."], "caution": "Some of these results are doubtful; see the notes after them.", "structure": {"cell": {"a": 10.053, "c": 6.337}, "sites": [["Ce", "6c", 0.1499, 0.3733, 0], ["Fe", "2a", 0, 0, 0.3177], ["In", "2b", "1/3", "2/3", 0.4296], ["S", "2b", "1/3", "2/3", 0.8092], ["S", "6c", 0.081, 0.5671, 0.2602], ["S", "6c", 0.0962, 0.2287, 0.5794]], "relaxed_in": "r²SCAN", "starting_structure": "a measured one from the Crystallography Open Database"}, "values": {"electron_mass_mₑ": 7.3, "electron_masses_by_direction_mₑ": {"in the ab plane": 50, "along c": 2.7}, "electron_density_of_states_mass_mₑ": 6.8, "effective_density_of_conduction_states_at_300_K_per_cm3": 4.5e+20, "conduction_bottom_at": "L", "distance_to_the_next_conduction_band_of_its_spin_eV": 0.2, "distance_to_the_conduction_bottom_of_the_other_spin_eV": 0.01, "hole_mass_mₑ": "over 50", "hole_masses_by_direction_mₑ": {"in the ab plane": "over 50", "along c": 45}, "hole_density_of_states_mass_mₑ": 13, "effective_density_of_valence_states_at_300_K_per_cm3": 1.2e+21, "valence_top_at": "L", "distance_to_the_next_valence_band_of_its_spin_eV": 0.0, "distance_to_the_valence_top_of_the_other_spin_eV": 0.05}, "ground_state": {"method": "r²SCAN", "program": "dft", "energy_above_hull_meV_per_atom": 20, "magnetic_order": "ferrimagnetic", "kind_of_order_is_decided_in_this_method": false}, "notes_on_the_results": {"notes": ["Holes, whose edge lies at L: 350 mₑ in the ab plane and 45.2 along c, with a harmonic mean of 110. Their density-of-states mass, that of one band with both spins which would hold as many carriers as all their valleys do, is 13.1 mₑ. At the edge's own wavevector, the next band of its spin lies 0.06 eV lower. Among the states within 0.1 eV of the edge, that vertical distance falls to zero. The other spin's edge lies about 0.05 eV lower.", "The conduction band may be cerium's 4f, which r²SCAN misplaces.", "The remaining notes are on the crystal's structure and ground state.", "The magnetic order is undecided, since the runs disagree on how the lowest states rank.", "In its magnetic order, a distortion strains the crystal by up to 0.4% and shifts atoms by up to 0.04 Å, which is averaged out in the structure that is given."], "on_the_method": {"known_error": "We have no test on magnets or on bands as narrow as its electrons' and holes', whose masses depend strongly on the functional, and whose real carriers often hop as small polarons."}}, "run_times": {"this_property": ["r²SCAN single point with band energies, 5 runs (24 atoms, 80 k-points, spin-polarised): from 71 min (bands at 52 k-points) to 91 min (bands at 320 k-points) on 16 vCPUs (AMD EPYC), summing to 6.5 h.", "BoltzTraP2, band interpolation and Boltzmann transport (24 atoms, 18 bands, 220 irreducible k-points): 4 s on 4 vCPUs (AMD EPYC).", "Together these used 104 vCPU-hours."]}}